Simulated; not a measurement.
{"formula": "Zr2CoGe", "space_group": "Pmn2_1", "property": "relaxed structure and formation energy", "method": {"name": "r²SCAN", "program": "dft", "known_error": "On magnetic metals in our tests, it missed measured formation enthalpies by 0.08 eV per atom and volumes by 2% on average. Its competing phases and elements may have used any of our builds. Put on one zero, their energies agreed within 0.13 meV per atom in nine of ten, but about one magnetic run in fifty ended in another state."}, "notes": ["A learned potential took the relaxation's first steps, and DFT finished it. No distortion of lower symmetry was looked for, except any that an order of spins or orbitals brings, so the crystal may be unstable against one.", "The hull is built from a list of measured and predicted phases of these elements, in the same method. Most of those were relaxed by a learned potential and then loosely by DFT, which in a few left the potential's cell as it was.", "In our tests the cohesive energies of 22 transition metals missed by 0.4 eV per atom on average, and a compound carries its elements' errors in proportion.", "The states at the Fermi level are averaged over about 0.1 eV.", "A label such as Zr1 counts that element's sites, in the structure's order.", "The formation energy is relative to ω-Zr (lower in r²SCAN than its usual form), ferromagnetic fcc Co (lower in r²SCAN than its usual form) and diamond Ge.", "r²SCAN puts the magnetic metals Cr, Fe and Co too low in energy beside many of their compounds, so one that has been made can seem unstable, most of all where that element is among its competing phases. In our tests, the formation energies of CoSb, Co₂P, Zr₂Co, HfCo₂, FeGe, FeSi and Cr₃Si lay about 0.1 to 0.2 eV per atom above measured ones, but those of Pt's alloys with Cr or Fe (CrPt₃, FePt, FePt₃ and Fe₃Pt) lay about as far below.", "r²SCAN can give a metal moments that are too large, or that the real one lacks, and can choose the wrong order."], "caution": "Some of these results are doubtful; see the notes after them.", "structure": {"cell": {"a": 3.796, "b": 6.99, "c": 5.39}, "sites": [["Zr", "2a", 0, 0.0588, 0], ["Zr", "2a", 0, 0.5922, 0.233], ["Co", "2a", 0, 0.2069, 0.5112], ["Ge", "2a", 0, 0.7014, 0.7311]], "relaxed_in": "r²SCAN", "before_relaxation": {"source": "a calculated one from the Open Quantum Materials Database", "space_group": "Pmn2_1", "cell": {"a": 3.805, "b": 6.923, "c": 5.434}, "sites": [["Zr", "2a", 0, 0.0574, 0], ["Zr", "2a", 0, 0.5968, 0.229], ["Co", "2a", 0, 0.2047, 0.5009], ["Ge", "2a", 0, 0.699, 0.727]]}}, "values": {"formation_energy_eV_per_atom": -0.578, "energy_above_hull_meV_per_atom": 76, "cohesive_energy_eV_per_atom": 5.57, "band_gap_eV": 0.0, "states_at_fermi_level_per_eV_per_atom": 0.86, "unenhanced_sommerfeld_coefficient_mJ_per_K2_per_mol_of_atoms": 2.03, "density_g_per_cm3": 7.29, "volume_Å3_per_atom": 17.88, "magnetic_order": "antiferromagnetic", "kind_of_order_is_decided_in_this_method": true, "net_moment_μB_per_formula_unit": 0.0, "dimensions_of_bonding": 3, "is_polar": true, "nearest_neighbours_Å": {"Co–Ge": 2.51, "Zr–Co": 2.65}, "neighbours": {"Zr1": "4 Co (2 at 2.66, 1 at 2.83 and 1 at 2.94 Å), 3 Ge (2 at 2.82 and 1 at 2.89 Å) and 7 Zr (4 at 3.40, 2 at 3.41 and 1 at 3.50 Å)", "Zr2": "3 Co (2 at 2.65 and 1 at 3.08 Å), 4 Ge (1 at 2.79, 2 at 2.80 and 1 at 2.81 Å) and 7 Zr (2 at 3.41, 1 at 3.50 and 4 at 3.54 Å)", "Co": "2 Ge at 2.51 Å and 7 Zr at 2.65 to 3.08 Å", "Ge": "2 Co at 2.51 Å (98° apart) and 7 Zr at 2.79 to 2.89 Å"}, "shortest_distances_of_other_pairs_Å": {"Co–Co": 3.8, "Ge–Ge": 3.8}, "lowest_mixture_of_other_formulas": [{"formula": "Zr5Ge3", "space_group": "P6_3/mcm", "share_of_atoms": 0.667, "formation_energy_eV_per_atom": -0.874, "structure_is_from": "the Materials Project"}, {"formula": "Zr6Co23", "space_group": "Fm-3m", "share_of_atoms": 0.284, "formation_energy_eV_per_atom": -0.195, "structure_is_from": "the Materials Project"}, {"formula": "ZrCo", "space_group": "Pm-3m", "share_of_atoms": 0.049, "formation_energy_eV_per_atom": -0.318, "structure_is_from": "the Materials Project"}], "energy_above_that_mixture_meV_per_atom": 76}, "notes_on_the_results": {"notes": ["Another structure of this formula, one from Alexandria in space group P2_1/m, lies 11 meV per atom below the crystal. That structure has a formation energy of −0.589 eV per atom and 17.9 Å³ per atom, and is listed with 8 atoms in its primitive cell. On its own mesh of k-points, that structure's gap is zero in r²SCAN."]}, "run_times": {"relaxation_and_ground_state": ["The learned potential PET-OMat, first guess at the structure, which DFT may not use (8 atoms): 10 s on 4 vCPUs (AMD EPYC).", "r²SCAN single point, 12 runs (8 atoms): from 20 s (224 k-points, light settings) to 1.8 min (320 k-points, spin-polarised, light settings) on 4 vCPUs (Intel Xeon), summing to 9.9 min.", "r²SCAN single point, 12 runs (spin-polarised): from 21 s (16 atoms, 112 k-points, light settings) to 2.0 min (32 atoms, 80 k-points, light settings) on 16 vCPUs, summing to 8.8 min.", "r²SCAN relaxation, 4 runs (spin-polarised): from 50 s (8 atoms, 280 k-points, 5 steps) to 63 s (8 atoms, 280 k-points, 7 steps) on 16 vCPUs (Intel Xeon), summing to 3.8 min.", "r²SCAN single point (16 atoms, 112 k-points, spin-polarised, light settings): 37 s on 16 vCPUs (AMD EPYC).", "r²SCAN single point with band energies (16 atoms, 336 k-points, bands at 246 k-points, spin-polarised): 3.2 min on 16 vCPUs (Intel Xeon).", "Together these used 5.0 vCPU-hours."]}}